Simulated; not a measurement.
{"formula": "CaTa2O6", "space_group": "Pm-3", "property": "surface energy and band edges", "of": {"face": "(1 1 1)", "termination": "half a plane of O, with 3 O at 0.33 Å beneath it as cut"}, "method": {"name": "r²SCAN on a slab", "program": "dft"}, "notes": ["The cut leaves half of one plane on each side, and a face that ends in a whole plane can have very different values.", "The cut breaks 11.4 Ta–O (1.97 to 1.98 Å) and 5.7 Ca–O (2.75 to 2.78 Å) bonds per nm², for the two new faces together.", "The slab is bare and stoichiometric. A learned potential (PET-OMat) chose its cut and starting positions, from which r²SCAN relaxed it, with its middle held.", "The values leave out spin–orbit coupling.", "The remaining notes are on the crystal's structure and ground state.", "A real form can lie above another if it is made at high pressure or temperature. DFT can also misrank two forms, as r²SCAN puts rutile above anatase, and hcp Co above bcc.", "The gap in r²SCAN is typically 20 to 30% too narrow, by our tests.", "With spin–orbit coupling a gap in r²SCAN is usually too narrow, so it needn't be nearer the real one than the gap without."], "caution": "Some of these results are doubtful; see the notes after them.", "structure": {"cell": {"a": 7.781}, "sites": [["Ca", "1a", 0, 0, 0], ["Ca", "3c", 0, 0.5, 0.5], ["Ta", "8i", 0.2508, 0.2508, 0.2508], ["O", "12j", 0, 0.2226, 0.2747], ["O", "12k", 0.5, 0.2895, 0.2173]], "relaxed_in": "r²SCAN", "starting_structure": "a calculated one from the Materials Project", "slab": {"atoms": 180, "thickness_A": 22.5, "surface_cell": {"a": 11.0, "b": 11.0, "gamma": 60.0}}}, "values": {"surface_energy_J_per_m2": null, "ionisation_energy_eV": null, "electron_affinity_eV": null}, "ground_state": {"method": "r²SCAN", "program": "dft", "energy_above_hull_meV_per_atom": 87, "magnetic_order": "none"}, "notes_on_the_results": {"notes": ["More than 3.5 Å below the face, neighbouring atoms move 0.7 Å against each other as the slab relaxes, so it may no longer be a piece of this crystal. So its figures are unreliable, and none is given as a value.", "The remaining notes are on the crystal's structure and ground state.", "The crystal lies 87 meV per atom above another structure of this formula, a measured one (COD 9012587) in space group Pnma.", "The ground state's band edges weren't searched for again with spin–orbit coupling, so its gap with that may be too wide."], "on_the_method": {"known_error": "None applies, since it gives no value."}}, "run_times": {"this_property": ["The learned potential PET-OMat, first guess at the structure, which DFT may not use (36 atoms): 7 s on 4 vCPUs (Intel Xeon).", "The learned potential PET-OMat, screening and relaxations of candidate slabs, 4 runs: from 3.5 min (at most 128 atoms, 1 face) to 9.8 min (at most 200 atoms, 3 faces) on 16 vCPUs, summing to 26 min.", "r²SCAN single point, 13 runs (cell with vacuum): from 22 s (72 atoms, 4 k-points) to 1.9 min (180 atoms, 4 k-points) on 16 vCPUs (AMD EPYC), summing to 11 min.", "r²SCAN single point, 3 runs (36 atoms): from 21 s (24 k-points) to 30 s (36 k-points) on 4 vCPUs (AMD EPYC), summing to 81 s.", "r²SCAN relaxation in a fixed cell, 8 runs (cell with vacuum): from 42 s (72 atoms, 9 k-points, 6 steps) to 5.3 min (180 atoms, 4 k-points, 12 steps) on 16 vCPUs (AMD EPYC), summing to 16 min.", "r²SCAN single point with band energies, 4 runs (cell with vacuum): from 1.9 min (108 atoms, 9 k-points, bands at 20 k-points) to 5.5 min (180 atoms, 4 k-points, bands at 14 k-points) on 16 vCPUs (AMD EPYC), summing to 12 min.", "r²SCAN single point with band energies (36 atoms, 3×3×3 k-mesh, bands at 1 k-point): 17 s on 4 vCPUs (AMD EPYC).", "HSE06 single point (36 atoms, 3×3×3 k-mesh): 25 s on 16 vCPUs (AMD EPYC).", "HSE06 single point, 2 runs (72 atoms, 4 k-points, cell with vacuum): 26 to 31 min each on 16 vCPUs (AMD EPYC).", "Together these used 33 vCPU-hours.", "These runs were for 4 cuts of its faces together."]}}